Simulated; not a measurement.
{"formula": "K2BrF8", "space_group": "C2/m", "property": "refractive index and optical absorption", "method": {"name": "r²SCAN by independent particles, moved to HSE06's gap, without excitons, local fields, phonons or spin–orbit coupling", "program": "dft", "known_error": "We have no test on magnets, and in our tests on 54 other crystals with direct gaps over 1.2 eV, it missed the refractive index measured below the gap by 3% on average."}, "notes": ["In a magnet one shift for all transitions is crude, and those within an ion's own shell, which colour many such crystals, are missing.", "The onsets share the error of HSE06's gap. We have no test on such magnets, and in our tests on 44 magnetic insulators of 3d metals HSE06 missed the measured gap by 0.7 eV on average.", "Coordinates of k are in the reciprocal axes of the conventional cell.", "The remaining notes are on the crystal's structure and ground state.", "Where the moments lie on non-metals, the gap in r²SCAN can be far narrower than a hybrid functional's.", "r²SCAN can choose the wrong magnetic order, or give one to a crystal that really has none."], "caution": "The crystal's structure or ground state is in some doubt; see the notes after the results.", "values": {"refractive_index_at_long_wavelengths": 1.56, "electronic_permittivity": 2.44, "refractive_index_at_589_nm": 1.59, "refractive_index_at_589_nm_by_polarisation": {"along b": 1.54, "at 24° from a": 1.55, "at 47° from c": 1.69}, "birefringence_at_long_wavelengths": 0.12, "birefringence_at_589_nm": 0.142, "abbe_number": 24, "onset_of_direct_absorption_at_1_per_μm_eV": 4.17, "onset_above_band_gap_eV": 0.25, "onset_of_direct_absorption_at_10_per_μm_eV": 4.89, "direct_absorption_at_589_nm_per_μm": 0, "efficiency_of_an_ideal_solar_cell_0.5_μm_thick_by_direct_absorption_percent": 0.0}, "structure": {"cell": {"a": 10.998, "b": 8.02, "c": 4.905, "beta": 113.83}, "sites": [["K", "4i", 0.331, 0, 0.6949], ["Br", "2a", 0, 0, 0], ["F", "4i", 0.1073, 0, 0.7885], ["F", "4i", 0.4301, 0, 0.2947], ["F", "8j", 0.1116, 0.165, 0.2527]], "relaxed_in": "r²SCAN", "starting_structure": "a calculated one from the Alexandria database"}, "ground_state": {"method": "r²SCAN", "program": "dft", "energy_above_hull_meV_per_atom": 36, "magnetic_order": "ferromagnetic", "kind_of_order_is_decided_in_this_method": false}, "notes_on_the_results": {"notes": ["Every transition is moved up by 1.54 eV, which makes the least direct gap 3.92 eV, as in HSE06. That is also its band gap.", "The transition across r²SCAN's least direct gap, at the zone-boundary point k = (0, 0, 0.5), is forbidden or nearly so: its Kane energy 2|p|²/m is under 0.01 eV. The first transition at that point whose mean Kane energy is 1 eV or more lies 1.15 eV higher.", "Some polarisation reaches 1 per μm at 4.15 eV, and each has done so by 5.69 eV. But they don't all reach it at once until 5.87 eV.", "Up to 11 eV, the mean ε₂, smoothed by 0.1 eV, has 7 peaks, of which the lowest in energy and the most prominent are 3.6 at 5.1 eV, 4.8 at 5.9 eV, 3.9 at 6.5 eV and 7.1 at 9.3 eV.", "The remaining notes are on the crystal's structure and ground state.", "The magnetic order is undecided, since the lowest states are too close to rank with confidence."]}, "run_times": {"this_property": ["HSE06 single point with band energies (11 atoms, 36 k-points, bands at 5 k-points, spin-polarised): 26 s on 16 vCPUs (Intel Xeon).", "r²SCAN single point with independent-particle optics (11 atoms, 256 k-points, 81 bands, k·p interpolation between the k-points, spin-polarised): 43 s on 16 vCPUs (Intel Xeon).", "r²SCAN single point with independent-particle optics (11 atoms, 256 k-points, 1 k-point for the optics, 18 empty bands, spin-polarised): 24 s on 16 vCPUs (Intel Xeon).", "Together these used 25 vCPU-minutes."]}}